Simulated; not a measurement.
{"material": "amorphous Ge₂₂As₁₉Se₃₁Te₂₈", "family": "infrared chalcogenide glasses", "design": {"base": "Ge", "second": "Te", "second_percent": 28, "third": "Se", "third_percent": 31, "fourth": "As", "fourth_percent": 19}, "nominal_atomic_percent": {"As": 19.0, "Ge": 22.0, "Se": 31.0, "Te": 28.0}, "method": "One cell of this glass, which learned potentials quenched from the melt and DFT then relaxed. One cell's values scatter about the glass's. The melts were cooled under a load, which was chosen to bring six trial glasses near their measured densities. So fast a quench leaves more disorder than a real glass has, and the composition may really crystallise or unmix. VASP then calculated the cells in r²SCAN+rVV10 at one k-point, without spin. A learned potential proposes how the ions follow a strain or a field, and directions in which it slides are pinned. That can leave one cell's modulus a fifth too high. The moduli are Voigt's averages, an upper bound. Neighbours are counted within 0.4 Å of the sum of their covalent radii but not across four-membered rings, and their means are over the atoms. The mean bond length averages each kind of bond's median. The formation energy is from the elements' crystals and molecules, with no correction. The electrons' responses are plain r²SCAN's. The spectrum is of independent electrons on a finer mesh, with the empty bands raised by HSE06's shift. Tauc's line is fitted where α is 100,000 to 400,000 per cm. The index is at 1550 nm, from that spectrum alone. The index leaves out the defects' absorption, below the Tauc gap or under 0.25 eV in r²SCAN. A nearly gapless cell's index can be a fifth from the others'.", "check_against_measurements": {"summary": "Against measurements on chalcogenide films and glasses, this method's mean error, and its root-mean-square error in a change, were: density 3% low and 4% (32 cases, and 1 with no value); Young's modulus 14% low and 20% (32 cases); index 7% high and 11% (18 cases); dielectric constant κ 4% high and 24% (8 cases, and 2 with no value); Tauc gap 22% low and 29% (27 cases). Over amorphous materials of all sorts, they were 1% high and 2% for 50 bond lengths, and 1% high and 13% for 53 coordination numbers. Between like materials the Tauc gap did no better than predicting no change. There were too few cases to judge dielectric constant κ. No formation energy or thermal conductivity was compared.", "properties": {"density": {"bar": "met", "least_change_taken_as_resolved": "10%"}, "Young's modulus": {"bar": "missed, with an error in a change of 20%, against a bar of 13% and 44% for predicting no change", "least_change_taken_as_resolved": "22%"}, "refractive index": {"bar": "missed, with an error in a change of 11%, against a bar of 3.5% and 22% for predicting no change", "least_change_taken_as_resolved": "13%"}, "mean bond length": {"bar": "missed, with an error in a change of 2.7% among films, against a bar of 2% and 22% for predicting no change", "least_change_taken_as_resolved": "4%"}, "mean coordination number": {"bar": "missed, with an error in a change of 13% (15% among films), against a bar of 10% and 69% for predicting no change", "least_change_taken_as_resolved": "17%"}}, "failed": {"Tauc gap, between like materials": "an error in a change of 29%, against a bar of 9% and 24% for predicting no change"}}, "atoms_in_the_cell": {"As": 20, "Ge": 23, "Se": 32, "Te": 29}, "density_g_per_cm3": 4.717, "youngs_modulus_gpa": 18.624, "mean_coordination": 2.654, "mean_bond_length_angstrom": 2.521, "formation_energy_ev_per_atom": -0.023, "static_dielectric_constant": 13.551, "refractive_index": 3.226, "tauc_gap_ev": 1.017, "bulk_modulus_gpa": 14.251, "shear_modulus_gpa": 7.263, "electronic_dielectric_constant": 9.538, "hse06_gap_between_levels_at_gamma_ev": 1.002, "failures": [], "structure_from_the_learned_potential": {"cubic_cell_side_angstrom": 14.794, "positions_angstrom": {"As": [[6.709, 13.244, 4.564], [1.079, 11.24, 9.91], [10.229, 4.244, 10.47], [5.821, 10.525, 11.076], [1.848, 11.004, 13.82], [11.708, 5.143, 2.33], [12.16, 4.976, 13.699], [8.386, 1.52, 10.981], [7.077, 9.463, 12.935], [13.204, 13.676, 9.07], [10.212, 13.942, 5.399], [5.482, 12.866, 13.957], [1.07, 0.216, 11.047], [14.733, 2.318, 14.413], [4.156, 11.833, 6.334], [9.488, 14.508, 14.459], [6.98, 2.98, 2.896], [5.916, 10.58, 0.029], [4.663, 12.069, 3.872], [4.679, 1.743, 12.401]], "Ge": [[14.023, 6.801, 8.163], [10.886, 11.836, 6.564], [3.2, 12.779, 12.709], [6.305, 8.808, 8.037], [1.399, 5.303, 5.811], [2.519, 8.75, 6.452], [1.933, 7.615, 2.237], [13.794, 1.681, 11.416], [5.236, 14.409, 1.143], [13.561, 12.524, 4.116], [7.41, 1.603, 6.129], [10.845, 8.532, 7.9], [13.724, 9.683, 1.758], [7.861, 13.231, 13.052], [9.413, 6.63, 8.617], [12.475, 4.966, 11.279], [6.936, 10.213, 2.53], [12.402, 1.935, 3.244], [13.598, 13.553, 0.826], [8.401, 6.577, 1.933], [3.657, 9.594, 14.788], [4.64, 3.733, 6.104], [10.708, 9.172, 1.355]], "Se": [[13.046, 11.105, 5.961], [7.286, 14.14, 10.934], [1.116, 8.144, 8.488], [10.813, 3.002, 1.639], [0.334, 8.192, 0.557], [14.591, 4.612, 7.409], [1.879, 11.143, 6.327], [8.874, 11.063, 12.85], [3.353, 9.509, 2.368], [2.936, 2.094, 5.751], [12.186, 8.498, 3.118], [8.804, 2.667, 4.531], [0.359, 11.256, 2.863], [1.998, 0.016, 13.275], [9.732, 7.413, 0.12], [9.504, 9.889, 6.446], [12.465, 7.501, 6.505], [13.134, 4.231, 4.004], [9.157, 6.354, 10.974], [3.488, 5.648, 6.983], [6.437, 7.847, 2.173], [12.128, 0.846, 9.904], [10.553, 4.589, 8.116], [14.396, 3.799, 10.575], [14.353, 1.157, 1.7], [5.569, 0.422, 5.215], [13.166, 7.102, 10.41], [11.872, 13.216, 2.628], [12.307, 10.275, 14.739], [7.605, 4.476, 1.079], [6.232, 2.971, 7.706], [9.257, 10.807, 2.184]], "Te": [[10.896, 12.346, 9.217], [12.187, 2.267, 13.523], [0.66, 7.561, 4.581], [7.288, 6.582, 7.174], [3.03, 4.375, 10.081], [5.565, 9.663, 5.696], [12.306, 0.435, 6.428], [1.498, 3.375, 4.087], [3.034, 3.743, 12.799], [8.975, 0.07, 7.56], [8.728, 2.017, 13.52], [4.878, 2.039, 0.336], [14.718, 14.609, 5.176], [3.264, 12.753, 10.076], [11.83, 13.839, 13.474], [14.548, 4.919, 0.014], [11.962, 9.772, 9.908], [1.514, 9.415, 11.767], [2.899, 1.652, 9.601], [3.223, 13.944, 2.693], [7.57, 13.938, 2.212], [5.592, 4.872, 4.036], [4.448, 8.597, 9.865], [3.669, 7.178, 13.709], [14.044, 12.442, 11.413], [3.29, 5.656, 1.227], [9.846, 6.172, 4.007], [6.485, 3.353, 11.344], [7.825, 10.442, 9.332]]}}, "structure_relaxed_by_dft": {"cubic_cell_side_angstrom": 14.9, "positions_angstrom": {"As": [[6.808, 13.433, 4.374], [0.797, 11.036, 10.048], [10.1, 4.343, 10.596], [5.842, 10.645, 11.046], [1.594, 10.867, 13.906], [11.821, 5.371, 2.244], [12.292, 5.187, 13.755], [8.686, 1.312, 11.47], [6.958, 9.521, 12.97], [13.288, 13.579, 9.558], [10.428, 14.125, 5.443], [5.221, 13.046, 13.61], [0.797, 0.156, 11.084], [0.032, 2.436, 14.578], [4.271, 12.064, 6.279], [10.099, 14.169, 14.817], [7.095, 3.037, 2.841], [5.758, 10.88, 14.694], [4.703, 12.228, 3.81], [4.7, 1.642, 12.576]], "Ge": [[14.05, 6.812, 8.097], [10.994, 11.939, 6.586], [2.854, 12.735, 12.859], [6.321, 8.916, 8.014], [1.542, 5.524, 5.865], [2.644, 8.989, 6.584], [1.882, 7.74, 2.302], [13.761, 1.736, 11.558], [4.965, 14.331, 0.859], [13.78, 12.583, 4.284], [7.496, 1.634, 6.093], [10.866, 8.582, 7.862], [13.741, 9.852, 1.859], [8.199, 13.052, 13.524], [9.39, 6.742, 8.613], [12.396, 5.019, 11.304], [6.885, 10.341, 2.291], [12.786, 2.337, 3.552], [14.149, 13.944, 1.261], [8.472, 6.653, 1.867], [3.59, 9.658, 14.826], [4.778, 3.869, 6.061], [10.723, 9.325, 1.329]], "Se": [[13.173, 11.171, 6.092], [7.945, 13.973, 11.217], [1.063, 8.129, 8.408], [11.127, 3.07, 1.843], [0.186, 8.26, 0.712], [14.77, 4.673, 7.334], [1.992, 11.371, 6.451], [8.983, 10.809, 12.83], [3.41, 9.553, 2.315], [3.022, 2.296, 5.689], [12.143, 8.694, 3.171], [8.93, 2.634, 4.484], [0.419, 11.238, 3.023], [1.695, 14.814, 13.31], [9.808, 7.533, 0.077], [9.579, 9.988, 6.393], [12.447, 7.463, 6.47], [13.388, 4.763, 3.947], [9.067, 6.51, 10.963], [3.667, 5.815, 6.977], [6.509, 7.918, 2.089], [12.025, 0.572, 10.328], [10.467, 4.642, 8.23], [14.165, 3.75, 10.393], [14.701, 1.52, 1.92], [5.676, 0.526, 5.045], [13.221, 7.105, 10.36], [12.162, 13.42, 2.793], [12.368, 10.462, 14.891], [7.841, 4.48, 1.037], [6.312, 3.011, 7.678], [9.221, 10.95, 2.098]], "Te": [[10.943, 12.334, 9.245], [12.34, 2.438, 13.792], [0.797, 7.815, 4.739], [7.322, 6.724, 7.066], [2.932, 4.082, 9.977], [5.586, 9.821, 5.684], [12.506, 0.36, 6.659], [1.626, 3.67, 4.052], [3.044, 3.676, 12.705], [8.982, 0.029, 7.536], [9.015, 1.516, 14.078], [4.71, 1.953, 0.315], [0.024, 14.669, 5.367], [2.899, 12.632, 10.232], [12.566, 14.244, 13.935], [14.743, 5.074, 14.698], [12.039, 9.752, 9.888], [1.484, 9.239, 11.853], [2.641, 1.356, 9.57], [3.182, 14.094, 2.757], [7.351, 13.954, 1.886], [5.763, 4.991, 3.978], [4.44, 8.721, 9.818], [3.644, 7.205, 13.847], [13.982, 12.155, 11.734], [3.122, 5.701, 1.264], [9.933, 6.274, 3.944], [6.674, 3.055, 11.6], [7.913, 10.405, 9.394]]}}, "run_times": ["melt and quench on a learned NEP in LAMMPS, and an anneal on PET-MAD-S 1.6, 6 runs (96 to 104 atoms): 767 to 1,018 s each on 4 vCPUs (AMD EPYC).", "r²SCAN+rVV10 relaxation in VASP, 6 runs (96 to 104 atoms): 471 to 1,469 s each on 16 vCPUs (AMD EPYC, Intel Xeon).", "r²SCAN response to a field in VASP, 4 runs (96 to 104 atoms): 1,263 to 3,302 s each on 16 vCPUs (AMD EPYC, Intel Xeon).", "r²SCAN+rVV10 force constants in VASP, 4 runs (96 to 104 atoms): 574 to 820 s each on 16 vCPUs (AMD EPYC, Intel Xeon).", "r²SCAN+rVV10 elastic constants in VASP, 6 runs (96 to 104 atoms): 778 to 2,311 s each on 16 vCPUs (AMD EPYC, Intel Xeon).", "HSE06 levels in VASP, 4 runs (96 to 104 atoms): 225 to 316 s each on 16 vCPUs (AMD EPYC, Intel Xeon).", "r²SCAN optical spectrum in VASP, 4 runs (96 to 104 atoms): 353 to 830 s each on 16 vCPUs (AMD EPYC)."]}